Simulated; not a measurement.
{"formula": "MgReF6", "space_group": "R-3", "property": "relaxed structure and formation energy", "method": {"name": "r²SCAN", "program": "dft", "known_error": "On oxides and halides in our tests, it missed measured formation enthalpies by 0.07 eV per atom and volumes by 1% on average. Its competing phases and elements may have used any of our builds. Put on one zero, their energies agreed within 0.13 meV per atom in nine of ten, but about one magnetic run in fifty ended in another state."}, "notes": ["The values with spin–orbit coupling rest on a further run, with no atom moved and the spins started along c. All the others leave it out.", "The hull is built from a list of measured and predicted phases of these elements, in the same method. Most of those were relaxed by a learned potential and then loosely by DFT, which in a few left the potential's cell as it was.", "In our tests the cohesive energies of 22 transition metals missed by 0.4 eV per atom on average, and a compound carries its elements' errors in proportion.", "The formation energy is relative to hcp Mg, hcp Re and F₂ molecules.", "Our list of phases has no other structure of this formula, so none was compared.", "With spin–orbit coupling a gap in r²SCAN is usually too narrow, so it needn't be nearer the real one than the gap without.", "The magnetic orders were compared without spin–orbit coupling, which is strong on Re, and can change which is lowest.", "r²SCAN can choose the wrong magnetic order, or give one to a crystal that really has none."], "caution": "Some of these results are doubtful; see the notes after them.", "structure": {"cell": {"a": 5.15, "c": 13.721}, "sites": [["Mg", "3a", 0, 0, 0], ["Re", "3b", 0, 0, 0.5], ["F", "18f", 0.0021, 0.3847, 0.2496]], "relaxed_in": "r²SCAN", "before_relaxation": {"source": "a calculated one, made by putting other elements into a structure from the Materials Project or the Crystallography Open Database and relaxing it with the learned potential PET-OMat", "space_group": "R-3", "cell": {"a": 5.405, "c": 13.796}, "sites": [["Mg", "3a", 0, 0, 0], ["Re", "3b", 0, 0, 0.5], ["F", "18f", 0.0028, 0.4137, 0.2495]]}}, "values": {"formation_energy_eV_per_atom": -2.906, "energy_above_hull_meV_per_atom": 0, "cohesive_energy_eV_per_atom": 4.72, "band_gap_eV": 2.64, "gap_is_direct": false, "least_direct_gap_eV": 4.27, "density_g_per_cm3": 5.13, "volume_Å3_per_atom": 13.13, "magnetic_order": "ferromagnetic", "kind_of_order_is_decided_in_this_method": false, "net_moment_μB_per_formula_unit": 3.0, "formation_energy_with_spin_orbit_eV_per_atom": -2.898, "band_gap_with_spin_orbit_eV": 2.29, "dimensions_of_bonding": 3, "is_polar": false, "nearest_neighbours_Å": {"Re–F": 1.96, "Mg–F": 1.98}, "neighbours": {"Mg": "6 F at 1.98 Å [MgF₆ octahedron]", "Re": "6 F at 1.96 Å [ReF₆ octahedron]", "F": "1 Re at 1.96 Å and 1 Mg at 1.98 Å"}, "shortest_distances_of_other_pairs_Å": {"Mg–Re": 3.75}, "lowest_mixture_of_other_formulas": [{"formula": "ReF4", "space_group": "P-1", "share_of_atoms": 0.625, "formation_energy_eV_per_atom": -2.279, "structure_is_from": "our own calculations"}, {"formula": "MgF2", "space_group": "P4_2/mnm", "share_of_atoms": 0.375, "formation_energy_eV_per_atom": -3.835, "structure_is_from": "the Materials Project"}], "energy_above_that_mixture_meV_per_atom": -44}, "notes_on_the_results": {"notes": ["DFT reaches this structure both by itself and after a learned potential has taken the relaxation's first steps. No distortion of lower symmetry was looked for, except any that an order of spins or orbitals brings, so the crystal may be unstable against one.", "The lowest orders that were compared lie within 1 meV per magnetic atom of each other, so in this method the crystal would order only below about 10 K, if at all, unless other pairs of spins couple more strongly.", "Through its 6 F, Mg shares corners with 6 Re. Through its 6 F, Re shares corners with 6 Mg.", "The relaxed crystal is itself among the listed phases, one built by analogy with a form of MgMnF₆.", "The magnetic order is undecided, since the lowest states are too close to rank with confidence.", "The gap depends on the order: in r²SCAN and on the same k-points, another state, with opposed spins and no net moment, has a gap that is 0.08 eV wider.", "The band gap runs from the top of the valence bands at the zone-boundary point k = (0, 0.5, 1) in the majority spin to the bottom of the conduction bands at the zone-boundary point k = (0, 0.5, 1) in the other. The least direct gap within one spin lies at the zone-boundary point k = (0, 0.5, 1). Here k is in the reciprocal axes of the conventional cell.", "Without a U, the gap in r²SCAN of a compound with moments on an open d shell can be several times too narrow."]}, "run_times": {"relaxation_and_ground_state": ["r²SCAN single point, 9 runs: from 5 s (8 atoms, 4×4×4 k-mesh, light settings) to 17 s (8 atoms, 392 k-points, spin-polarised) on 4 vCPUs (Intel Xeon), summing to 92 s.", "r²SCAN single point (16 atoms, 196 k-points, spin-polarised): 11 s on 16 vCPUs (Intel Xeon).", "r²SCAN relaxation, 2 runs (8 atoms, spin-polarised): 15 s (98 k-points, 6 steps) and 15 s (4×4×4 k-mesh, 7 steps) on 4 vCPUs (Intel Xeon).", "r²SCAN single point with band energies (8 atoms, 392 k-points, bands at 93 k-points, spin-polarised): 11 s on 16 vCPUs (Intel Xeon).", "r²SCAN single point with band energies, 2 runs (8 atoms, spin-polarised): 8 s (4×4×4 k-mesh, bands at 13 k-points) and 16 s (392 k-points, bands at 14 k-points) on 4 vCPUs (Intel Xeon).", "r²SCAN+SOC single point with band energies (8 atoms, 4×4×4 k-mesh, bands at 13 k-points): 13 s on 4 vCPUs (Intel Xeon).", "r²SCAN+SOC single point with band energies (8 atoms, 4×4×4 k-mesh, with a search for the band edges over many further k-points): 6 s on 16 vCPUs (Intel Xeon).", "Together these used 18 vCPU-minutes."]}}